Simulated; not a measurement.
{"formula": "Ga3Al", "space_group": "Cmmm", "property": "surface energy and work function", "of": {"face": "(1 1 0)", "terminations": ["GaAl, with 2 Ga at 2.35 Å beneath it as cut", "2 Ga, with GaAl at 2.35 Å beneath it as cut"]}, "method": {"name": "r²SCAN on a slab", "program": "dft", "known_error": "In our r²SCAN tests, work functions were 0.2 eV too low on average and up to 0.7 (37 faces of 16 crystals), and five elements' mean surface energies within 21% of measurement; compounds' are untested."}, "notes": ["The surface stress is rough: in our test on one face of a metal, it went from 0.8 to 1.9 N/m with the mesh and the thickness.", "The cut breaks 20.6 Ga–Al (2.88 to 2.90 Å) and 20.6 Ga–Ga (2.88 to 2.90 Å) bonds per nm², for the two new faces together.", "The slab's two sides differ, so its energy and stress are their means, and any pair of numbers is in the order of the terminations.", "The slab is bare and stoichiometric. A learned potential (PET-OMat) chose its cut and starting positions, from which r²SCAN relaxed it, with its middle held. A reconstruction may have been missed, and no other thickness was tried."], "structure": {"cell": {"a": 5.8, "b": 8.022, "c": 2.947}, "sites": [["Ga", "2a", 0, 0, 0], ["Ga", "4f", 0.25, 0.25, 0.5], ["Al", "2b", 0.5, 0, 0]], "relaxed_in": "r²SCAN", "starting_structure": "a calculated one from the Alexandria database", "slab": {"atoms": 12, "thickness_A": 14.1, "surface_cell": {"a": 2.95, "b": 4.95, "gamma": 90.0}}}, "values": {"mean_surface_energy_J_per_m2": 0.49, "work_function_eV": [4.14, 4.21], "mean_tensile_surface_stress_averaged_over_directions_N_per_m": 1.4, "outer_atoms_move_out_from_slab_middle_A": [{"Al": -0.16, "Ga": 0.05}, {"Ga": {"least": -0.08, "greatest": 0.03}}]}, "ground_state": {"method": "r²SCAN", "program": "dft", "energy_above_hull_meV_per_atom": 126, "magnetic_order": "none"}, "run_times": {"this_property": ["The learned potential PET-OMat, first guess at the structure, which DFT may not use (4 atoms): 12 s on 4 vCPUs (AMD EPYC).", "The learned potential PET-OMat, screening and relaxations of candidate slabs, 3 runs (at most 112 atoms): from 29 s (1 face) to 2.8 min (12 faces) on 16 vCPUs (AMD EPYC), summing to 3.8 min.", "r²SCAN relaxation in a fixed cell, 5 runs (cell with vacuum): from 9 s (12 atoms, 104 k-points, 4 steps) to 58 s (32 atoms, 52 k-points, 6 steps) on 16 vCPUs, summing to 3.2 min.", "r²SCAN single point, 6 runs: from 17 s (8 atoms, 1,615 k-points) to 49 s (28 atoms, 100 k-points, cell with vacuum) on 16 vCPUs, summing to 3.1 min.", "r²SCAN single point, 3 runs (4 atoms): from 32 s (2,800 k-points) to 35 s (3,230 k-points) on 4 vCPUs (Intel Xeon), summing to 1.7 min.", "Together these used 2.8 vCPU-hours.", "These runs were for 5 cuts of its faces together."]}}